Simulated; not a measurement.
{"series": "CCHCH2O*, on the clean faces of conductors", "what_changes": "the face", "about": "These values are gathered from the members' own records, and the series may have further members that aren't given here. A pair of members is compared in the methods that have both. The methods disagree on it if two put it in opposite orders, each by more than any stated margin, and it's otherwise too close to tell if one is within that margin. Signs are counted likewise. A percentage is null where the mean size is within the margin. Agreement between methods doesn't show that they're right.", "quantities": [{"quantity": "the energy of 3 CH4(g) + H2O(g) → CCHCH2O* + 5.5 H2(g), in eV", "methods_and_checks": ["Plane-wave PAW DFT. rev-vdW-DF2 made the structures and vibrations, from starts that learned potentials proposed, and r²SCAN+rVV10, optB88-vdW and RPBE are single points on those structures. optB88-vdW is close kin to rev-vdW-DF2, so their agreement shows little, and RPBE has no dispersion, so it binds large fragments too weakly. A star marks what is adsorbed. Each fragment is alone in its cell on a clean face, where a film that grows is crowded and rough. Energies are electronic, with no zero-point energy unless they say so. Against 9 binding energies of H, O and small molecules on Ru, Rh and Ir, derived from measurements, the mean absolute error was 0.33 eV (29% of the mean size) in rev-vdW-DF2, 0.49 (43%) in r²SCAN+rVV10, 0.33 (29%) in optB88-vdW and 0.29 (25%) in RPBE. In rev-vdW-DF2, all of them were too strong. RPBE's error is mostly that of NH₃ and two alkanes, which it binds too weakly or not at all. In rev-vdW-DF2, 7 differences between them of over 0.2 eV (0.61 on average) were 25% off, and 100% had the right sign. So rev-vdW-DF2 missed our pass mark (0.2 eV and 25%, with differences under 50% off and 85% right in sign). Trends between faces are barely tested. No measured case had a halogen, a precursor or a large ligand, or was on Mo or a compound."], "members": [{"member": "Co(0001)", "rev-vdW-DF2": 3.22, "r²SCAN+rVV10": 3.61, "optB88-vdW": 3.2, "RPBE": 4.85}, {"member": "Pt(111)", "rev-vdW-DF2": 3.77, "r²SCAN+rVV10": 3.89, "optB88-vdW": 3.81, "RPBE": 5.23}], "agreement": {"margin": 0.05, "all methods but RPBE": {"on_each_member's_sign": {"agree": 2, "disagree": 0}, "on_each_pair's_order": {"agree": 1, "disagree": 0}}, "all methods": {"on_each_member's_sign": {"agree": 2, "disagree": 0}, "on_each_pair's_order": {"agree": 1, "disagree": 0}}, "r²SCAN+rVV10 against rev-vdW-DF2": {"on_each_member's_sign": {"agree": 2, "disagree": 0}, "on_each_pair's_order": {"agree": 1, "disagree": 0}, "mean_difference": 0.255, "mean_absolute_difference_as_percent_of_the_mean_size": 7.3, "mean_absolute_difference_in_changes_between_members_as_percent_of_their_mean_size": 49.1}, "optB88-vdW against rev-vdW-DF2": {"on_each_member's_sign": {"agree": 2, "disagree": 0}, "on_each_pair's_order": {"agree": 1, "disagree": 0}, "mean_difference": 0.01, "mean_absolute_difference_as_percent_of_the_mean_size": 0.9, "mean_absolute_difference_in_changes_between_members_as_percent_of_their_mean_size": 10.9}, "RPBE against rev-vdW-DF2": {"on_each_member's_sign": {"agree": 2, "disagree": 0}, "on_each_pair's_order": {"agree": 1, "disagree": 0}, "mean_difference": 1.54, "mean_absolute_difference_as_percent_of_the_mean_size": 44.2, "mean_absolute_difference_in_changes_between_members_as_percent_of_their_mean_size": 30.9}}}]}